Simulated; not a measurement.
{"formula": "Ba3AuSi2", "space_group": "P2_1/c", "property": "barrier to an atom's migration", "of": {"atom": "Ba", "mechanism": "vacancy", "path": "the easiest that leads in all three directions"}, "method": {"name": "r²SCAN in a supercell, on paths from nudged elastic bands in the learned potential PET-OMat", "program": "The DFT code, with UPET 0.3.1 and ASE 3.30 for the paths", "known_error": "For vacancies in eight pure metals in our tests, plain r²SCAN missed measured barriers by 0.12 eV on average."}, "notes": ["The barrier is the least energy, above the lowest form of one isolated vacancy, at which the hops that were found join into one network in three directions. The energy to make the vacancy, its binding to other defects, and zero-point motion are left out.", "The supercell has 48 atoms and repeats every 11.2 Å, with the crystal's lattice held. The vacancy is neutral, since the crystal is a metal.", "The potential's own figures and the size corrections come from structures that the learned potential PET-OMat relaxed and DFT didn't. The potential was trained on PBE.", "Each energy has its own size correction, for the strain between the defect and its periodic copies, which the potential finds in a cell of 288 atoms.", "The limiting hop is that of DFT's path, and needn't be the one that sets the potential's own barrier.", "PET-OMat takes no spins as input, and learned mostly from parallel ones.", "An element's sites are numbered in the order in which the structure lists them.", "The search follows a limited number of forms and hops, and can miss a lower path.", "Fixed settings of the search for hops, unless a run says otherwise: BFGS relaxes the defect's forms to 0.015 eV/Å or for 150 steps, whichever comes first. Each hop is first relaxed halfway along, in up to 5 of the roomiest ways past the atoms in between. Only hops that may bear on a barrier, and a few more, get a band, by one of those ways. Another way gets one only if its middle lies below that band's top, so a lower way can be missed. A band starts with 5 to 9 images between its ends, and has springs of 1 eV/Å² and the improved tangent. FIRE moves it to 0.3 eV/Å or for 25 steps, and then, with its top image climbing and looser limits for the others, to 0.04 eV/Å or for 80 steps. A band that passes a resting place is split there. A top image that hasn't settled is then moved on its own, by BFGS. A hop is given up if its ends relax to other places, if over 0.12 eV/Å is left on its top image, or if an atom jumps over 2.2 Å between images. In a larger cell BFGS relaxes each form and saddle to 0.01 eV/Å or for 110 steps, with a saddle kept from moving along its unstable mode, or along its band if none is found. It counts as lost there if its fastest atom's distance to one of its 4 nearest neighbours changes by over 0.3 Å. Any band still running 120 minutes into the search is stopped, and so is any relaxation at 180 minutes.", "Fixed settings of the denser bands in PET-OMat: up to 12 hops that still have no saddle, and may decide the easiest path or the barrier that was asked for, get such bands from two starts, and keep the lower. Those have 7 to 35 images between their ends, whatever number the run has set, and springs of 5 eV/Å². FIRE moves them whole for up to 250 steps, and only then do their top images climb, by BFGS. They are given up 220 minutes into the search, and in this potential the search's other two limits on time are 180 minutes longer than usual.", "Fixed settings of DFT's correction of a hop: it takes up to 10 quasi-Newton steps, which start from the potential's force constants and move no atom over 0.2 Å. They end once the next is predicted to change the energy by under 0.02 eV, or 0.06 after the last that is allowed, and that change is added. A saddle whose first forces reach 0.15 eV/Å (rms) is also tested by a step off it, if any step is left.", "The values leave out spin–orbit coupling."], "caution": "The crystal's structure or ground state is in some doubt; see the notes after the results.", "values": {"barrier_in_all_three_directions_eV": 0.63, "hops_calculated_in_DFT": [{"between": "Ba3 and Ba1", "length_Å": 4.22, "saddle_above_the_lowest_form_eV": 0.48}, {"between": "Ba3 and Ba3", "length_Å": 3.79, "saddle_above_the_lowest_form_eV": 0.63}], "neighbours_of_the_moving_atom": {"at_the_limiting_saddle": "2 Si at 3.44 Å and 6 Ba at 3.91 to 4.56 Å", "nearest_other_atom_there": "Si at 4.50 Å", "nearest_Si_there_had_they_not_moved": "3.25 Å", "nearest_Si_when_it_is_on_its_lattice_site": "3 at 3.32 to 3.60 Å"}, "size_correction_in_the_barrier_eV": -0.05, "by_the_learned_potential_alone": {"barrier_in_all_three_directions_eV": 0.58, "energies_along_the_limiting_hop_without_size_correction_eV": [0.0, 0.09, 0.31, 0.53, 0.59, 0.54, 0.33, 0.1, 0.01], "limiting_hop_bows_by_Å": 0.0}}, "structure": {"cell": {"a": 6.614, "b": 11.223, "c": 11.22, "beta": 107.28}, "sites": [["Ba", "4e", 0.1776, 0.2283, 0.347], ["Ba", "4e", 0.209, 0.6163, 0.9678], ["Ba", "4e", 0.2852, 0.5161, 0.6002], ["Au", "4e", 0.3876, 0.7104, 0.2772], ["Si", "4e", 0.1971, 0.5139, 0.2676], ["Si", "4e", 0.358, 0.1226, 0.6445]], "relaxed_in": "r²SCAN", "starting_structure": "a calculated one from the Alexandria database"}, "ground_state": {"method": "r²SCAN", "program": "dft", "energy_above_hull_meV_per_atom": 83, "magnetic_order": "ferromagnetic", "kind_of_order_is_decided_in_this_method": false}, "notes_on_the_results": {"notes": ["As the potential relaxes it, without DFT, the vacancy is lowest at Ba3. It is 0.16 eV higher at Ba1 and 0.49 eV higher at Ba2.", "The path also needs 2 other kinds of hop, with lower saddles, which this calculation left to the potential. Only hops between Ba's own sites were tried, though in an alloy a path through another element's may be lower.", "The supercell's net moment is 3.8 μB with the vacancy at rest, and 3.0 at the saddle. Each was started from one pattern of spins, and other states of the spins or orbitals, which weren't searched, could shift the barrier.", "On the potential's vacancy and saddle, r²SCAN found forces of 0.07 eV/Å (rms). Relaxing them in r²SCAN moved atoms by up to 0.49 Å. That took 1 step for the vacancy and 3 steps for the saddle.", "Of 19 candidate hops, the potential has a finished band for 9. With no correction for the cell's size, it has the limiting hop's top at 0.59 eV. The lowest hops that this calculation left to the potential are one from Ba3 to Ba3, of 4.13 Å, with its top at 0.30 eV; one from Ba3 to Ba1, of 4.11 Å along ⟨1 2 −2⟩, at 0.37 eV; one from Ba3 to Ba1, of 4.47 Å, at 0.75 eV. Those with no finished band include one from Ba1 to Ba2, of 4.08 Å, whose roughly relaxed middle lies at 0.93 eV.", "The easiest path, which crosses the crystal in the bc plane, takes 0.48 eV, by a calculation that rests partly on structures which only the potential relaxed.", "In the supercell the potential has 0.59 eV for the saddle that limits its own easiest path, and on the same structures, with no atom moved, a second potential, MACE-MPA-0, has 0.54 eV.", "The remaining notes are on the crystal's structure and ground state.", "The magnetic order is undecided, since the lowest states are too close to rank with confidence. DFT often gives a metal weak moments that the real one lacks, so this one's may not be real."]}, "run_times": {"this_property": ["The learned potential PET-OMat, relaxations and nudged elastic bands for a vacancy's hops, then single points of the smaller cell in MACE-MPA-0 (47 atoms, at least 9 paths, minima and saddles relaxed again with 287 atoms): 2.2 min on 16 vCPUs (AMD EPYC).", "The learned potential PET-OMat, finite-difference Hessian to precondition DFT's steps, 3 runs (47 atoms): 15 to 22 s each on 4 vCPUs (AMD EPYC), summing to 56 s.", "r²SCAN single point, 9 runs (47 atoms, 36 k-points, spin-polarised): 2.0 to 7.9 min each on 16 vCPUs, summing to 42 min.", "Together these used 12 vCPU-hours."]}}